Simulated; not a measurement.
{"fragment": "chd", "formula": "C6H8", "covered_by": "CH2CHCH2*, 3 in the cell, or 2.9 a nm²", "abbreviations": {"chd": "1,3-cyclohexadiene, C6H8"}, "face": "Ir(111)", "about": "Part of a network of reactions for the thermal atomic layer deposition of Ir on itself. The slab was cut from the crystal at rev-vdW-DF2's lattice (a = 3.859 Å), and is 11.1 Å thick, with its lowest 67% of atoms held. In rev-vdW-DF2's tests of this slab with Cl, CO and an adatom, a finer k-mesh than the energies' moved an energy of adsorption by up to 0.02 eV (1.0%), a wider cell (where the site was the same) by 0.05 eV (2.3%), and more held layers by 0.06 eV (2.9%), where the percentages are of those energies' mean size.", "method": "Plane-wave PAW DFT in our DFT code. rev-vdW-DF2 made the structures and vibrations, from starts that learned potentials proposed, and r²SCAN+rVV10, optB88-vdW and RPBE are single points on those structures. optB88-vdW is close kin to rev-vdW-DF2, so their agreement shows little. RPBE has no dispersion, so it binds large fragments too weakly, to the slab and to each other. A star marks what is adsorbed. Energies are electronic, with no zero-point energy unless they say so. PET-MAD ran with D3 dispersion. The slab is Ir96, with its lowest 64 atoms held, in a cell of 1.03 nm² by 27.5 Å, with a dipole correction. Its k-mesh is 2×2 shifted for structures and 3×3 shifted for energies, which are extrapolated from a Gaussian smearing of 0.2 eV. Each energy had a search for lower electronic states. rev-vdW-DF2's also tested for a magnet, and the other methods have spin only where it found one. In a bond or a structure the slab's atoms are marked (s) and the layer's (l), and z is from the slab's highest atom under the layer alone. Atoms count as bonded within 1.22 times the sum of their covalent radii plus 0.1 Å, and hollows of different stacking aren't told apart. Wavenumbers are with the slab held still, so by the reduced mass the stretch of a bond to one of its atoms is too low, by up to about half where that atom is much the lighter. The layer is held still too, so the stretch of a heavy atom's bond to one of its light atoms can be several times too low. The layer's copies are spectators, and whatever the equation names is added to them. Every structure has that same count, which stay whole on the slab but are arranged anew, and its energy is taken against the layer alone, as its own search arranged it, which needn't be the lowest way. What is added can squeeze the spectators into the rest of a small cell, which can cost more than on a wide face at this coverage. Only a metal atom that is added, bare or in a complex, may bond to spectators, and not if one of its ligands is their like. Any other bond to one counts as another species, and so as another step. Whether such a layer would form, or last at a process's temperature, isn't tested here.", "the_layer_alone_in_rev-vdW-DF2": {"copies_by_their_bonds": {"C to 1 Ir (×3)": 3}}, "known_errors": ["Against 9 binding energies of H, O and small molecules on Ru, Rh and Ir, derived from measurements, the mean absolute error was 0.33 eV (29% of the mean size) in rev-vdW-DF2, 0.49 (43%) in r²SCAN+rVV10, 0.33 (29%) in optB88-vdW and 0.29 (25%) in RPBE. In rev-vdW-DF2, all of them were too strong. RPBE's error is mostly that of NH₃ and two alkanes, which it binds too weakly or not at all. In rev-vdW-DF2, 7 differences between them of over 0.2 eV (0.61 on average) were 25% off, and 100% had the right sign. So rev-vdW-DF2 missed our pass mark (0.2 eV and 25%, with differences under 50% off and 85% right in sign). Trends between faces are barely tested. No measured case had a halogen, a precursor or a large ligand, or was on Mo or a compound.", "That check is of clean faces. Among spectators only two values were checked, water's binding among O on Ru and CO's barrier to burning among O on Rh (with 0.44 of a layer, against the measured 0.5), and the mean absolute error was 0.18 eV (20% of the mean size) in rev-vdW-DF2, 0.33 (37%) in r²SCAN+rVV10, 0.18 (21%) in optB88-vdW and 0.27 (30%) in RPBE. These are too few for a pass.", "A lower arrangement may exist. A fragment that is no step's reactant has seldom had such a start.", "Of 161 random states and tops on covered faces, a search twice as long from another seed found one lower by over 0.1 eV for 29 (18%), by 1.12 eV at most, and only a higher one for 25. It found one for 1 of the 2 that had none.", "In 14 random cases with no spin in the narrower cells, VASP's r²SCAN+rVV10 gave the saddles' heights over their two ends within 0.008 eV of this program's on average (1.0% of their mean size), and 0.04 eV at worst."], "search": "The learned potential PET-MAD relaxed 72 starts, and then 32 changes to the lowest. Some were set aside, as it broke up (2 starts). Another learned potential relaxed the lowest again. DFT relaxed 3 of the proposed structures.", "reaction": "chd(g) → chd*", "its_energy_eV": {"covered": {"rev-vdW-DF2": -1.88, "r²SCAN+rVV10": -2.22, "optB88-vdW": -1.67, "RPBE": 0.76, "range": "2.98 eV, 183% of their mean size (0.55 eV without RPBE)", "signs": "differ, but only by RPBE's"}, "clean": {"rev-vdW-DF2": -2.53, "r²SCAN+rVV10": -2.96, "optB88-vdW": -2.38, "RPBE": -0.81}}, "rise_from_the_clean_face_eV": {"rev-vdW-DF2": 0.65, "r²SCAN+rVV10": 0.74, "optB88-vdW": 0.71, "RPBE": 1.57, "range": "0.92 eV, 100% of their mean size (0.09 eV without RPBE)", "signs": "agree"}, "in_rev-vdW-DF2": {"bonded": "C to 1 Ir (×4)", "bonded_on_the_clean_face": "C to 1 Ir (×4)", "bonds_to_the_slab_Å": {"C1–Ir(s)": [2.34], "C3–Ir(s)": [2.12], "C5–Ir(s)": [2.16], "C13–Ir(s)": [2.17]}, "own_bonds_Å": {"C1–C3": 1.46, "C3–C5": 1.51, "C5–C7": 1.52, "C7–C10": 1.52, "C1–C13": 1.43, "C10–C13": 1.52}, "bader_charge_e": -0.19, "bader_charges_e": {"C1": -0.09, "C3": -0.08, "C5": -0.08, "C7": 0.05, "C10": 0.04, "C13": -0.07}, "work_function_eV": {"the_layer_alone": 4.14, "with_it": 4.16}, "wavenumbers_cm-1": "130 139 176 232 252 320 411 438 518 545 620 725 813 826 859 866 900 912 944 981 1035 1055 1068 1128 1145 1185 1242 1276 1300 1309 1350 1378 1403 1418 2752 2862 2913 2926 2960 2989 2993 3094", "to_the_nearest_spectators_Å": ["H14–H(l) 1.83", "H9–H(l) 1.88", "H14–H(l) 2.08"], "structure_Å": "C1 0.00 0.00 1.93; H2 -1.01 0.38 2.12; C3 0.16 -1.45 1.83; H4 -0.56 -2.03 2.43; C5 1.60 -1.89 1.90; H6 1.64 -2.97 2.09; C7 2.37 -1.14 2.98; H8 1.85 -1.34 3.94; H9 3.39 -1.54 3.09; C10 2.40 0.36 2.74; H11 2.58 0.90 3.69; H12 3.25 0.61 2.07; C13 1.11 0.88 2.12; H14 0.85 1.89 2.42; Ir(s) 0.95 0.81 -0.05; Ir(s) -0.39 -1.62 -0.21; Ir(s) 2.33 -1.60 -0.12; H(l) -0.42 3.21 2.53; H(l) 5.18 -1.57 2.52; H(l) 2.67 2.89 2.47"}, "run_times": ["a search for a fragment's layers with the learned potential PET-MAD (152 atoms): 3,305 s on 16 vCPUs (AMD EPYC).", "anneals by molecular dynamics, and relaxations with a learned potential, and not DFT (120 atoms): 92 s on one shared H100.", "relaxations with a learned potential, and not DFT, 2 runs (120 to 134 atoms): 1 to 2 s each on one shared H100.", "rev-vdW-DF2 relaxation of a slab in our DFT code, 8 runs (120 to 134 atoms): 81 to 452 s each on 16 vCPUs (AMD EPYC, Intel Xeon).", "rev-vdW-DF2 single point on a slab in our DFT code, with a search for lower electronic states, 4 runs (120 to 134 atoms): 62 to 560 s each on 16 vCPUs (AMD EPYC).", "a search for a fragment's poses with the learned potential PET-MAD (110 atoms): 284 s on 16 vCPUs (AMD EPYC).", "a search for a fragment's poses among spectators with the learned potential PET-MAD (134 atoms): 533 s on 16 vCPUs (AMD EPYC).", "r²SCAN+rVV10 single point on a slab in our DFT code, with a search for lower electronic states, 2 runs (120 to 134 atoms): 318 to 332 s each on 16 vCPUs (AMD EPYC).", "optB88-vdW single point on a slab in our DFT code, with a search for lower electronic states, 2 runs (120 to 134 atoms): 80 to 81 s each on 16 vCPUs (AMD EPYC).", "RPBE single point on a slab in our DFT code, with a search for lower electronic states, 2 runs (120 to 134 atoms): 91 to 95 s each on 16 vCPUs (AMD EPYC, Intel Xeon).", "rev-vdW-DF2 force constants of an adsorbate by finite differences in our DFT code, 3 runs (134 atoms): 749 to 1,439 s each on 16 vCPUs (AMD EPYC, Intel Xeon)."]}